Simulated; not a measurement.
{"kind": "the pinning of a ferroelectric domain wall by a point defect", "material": "Hf₀.₅Zr₀.₅O₂ (ordered, in planes that alternate along c)", "phase": "the polar orthorhombic phase (Pca2₁), with its long axis a, its polar and spacer layers of oxygen stacked along b, and its polar axis c. Its non-polar parent is taken as the cubic fluorite", "condition": "on its own relaxed lattice", "wall": "180° wall on (010), with the tetragonal pattern reversed and the polar layers in register, which is locally Pbca", "domains": "B is A under the operation (a,b,−c) about a cation's site of the cubic fluorite. The tetragonal pattern is the oxygen columns' alternating shift along a.", "route": "As the wall moves, the threefold oxygens pass through the cations' plane, into the next tetrahedron along c. A layer that is half switched shears towards the monoclinic phase, and isn't counted as a form of this wall.", "defect": "Y in place of Hf paired with a vacancy of O, with a charge of +1", "site": "at (0, 0, 0) and (−0.25, −0.25, 0.25) of the non-polar parent's cell. The oxygen's site has 3 cation neighbours in A and 3 in B", "method": "Plane-wave PAW DFT at 0 K, with no applied field and no zero-point energy, in our DFT code, whose builds are named with the runs below. The main method is r²SCAN+rVV10, on whose forces the structures were relaxed. The periodic cell has 168 sites and two walls, and is 35 Å long. Its vectors are held at the clean cell's, midway through a step. The defect repeats every 7.3 Å along the wall, one to 53 Å², and every energy is for that area. A uniform background balances its charge, with no correction. Its images make a charged sheet, whose field can attract a wall that is more polarisable than a domain. One wall was put at 4 places, 5.0 Å apart. At each, the defect began on its own site, wherever the switching had carried that, and its diffusion wasn't searched. Deep in a domain the defect lies 12.0 Å or more from either wall. Each time DFT relaxed it, the learned potential PET-MAD then relaxed 11 shaken copies, and DFT tried the lowest other forms that it found, and those from the wall's other places, if any. PET-MAD also relaxed up to 24 starts each time with one nearby oxygen moved by about 1 Å. DFT tried up to three low forms from those, and any like forms from the other places, short of a hop, which lowered none of the structures. Switching carries one part of the defect along, and a wall that leaves it behind wasn't calculated. A wall's stated distance leaves out any slide or lean of under a fifth of a step. At its lowest place, the host's moves and any empty site count from a clean cell whose wall lies only about there, which can shift them by 0.1 Å or more. A climbing elastic band joins each place to the next. It began on the clean wall's path, and on another too where PET-MAD found a lower one from other orders of the moving rows. Those bands passed a lower form, which was relaxed as a further place, without shaken copies. Its band was split there, and the parts were relaxed again. The values in r²SCAN, PBEsol, LDA and HSE06 are single points on the main method's structures, stretched to each one's own lattice, which tend to agree better than separate relaxations would. Our DFT code's energies are on a shifted 2×2×1 k-mesh, at a cutoff of 540 eV (510 in HSE06). Its search for lower electronic states was on for each of those points, which were closed shells, without spin.", "numerical_checks": "For 55 cases in AlN, GaN and ZnO, a cell of 1.5 or 2 times the area, with longer columns, changed 54 bindings by 0.012 eV on average (7% of their mean size, and 0.15 eV at most, though some under 0.04 eV rose by half or more), and one by 0.22 eV, or 46% (GaN's N vacancy with a charge of +3, which took another form in the wider cell). But the barrier through the defect, less the clean wall's, fell in 46 of the 47 that have one, on average by about 100% of its mean size, and in nine enough to change its sign. For three defects in PbTiO₃, at 2.25 times the area, those two changes were 27% and 87%. For six at HfO₂'s Pbca wall, at twice the area, they were 7% and 104%, and for a charged vacancy the second changed sign. At another of HfO₂'s (010) walls three bindings fell by 8 to 38%, most for a charged vacancy that had held the wall partway through a step. So barriers, and such bindings, hold only for the cell that is named. Other walls of fluorites, and the niobates, hadn't been compared so. In 16 cases VASP's bindings on the same structures differed by 4% on average. Three times as many shaken copies changed none of 15 defects in AlN, HfO₂ and PbTiO₃ by over 1 meV, but shakes can miss a lower form altogether. Only fluorites can have had such starts, and the method says if they did. ", "lab_check": "No measured wall energy, barrier or binding energy was found for HfO₂ or ZrO₂, so these values are unchecked. Of the first twelve 180° walls calculated in Hf₀.₅Zr₀.₅O₂, the main method's lowest is the one that is locally Pbca, which is the one that has been imaged (PMC8814215). That is a weak test, since earlier calculations agree. A preprint's line scans find more La at two of HfO₂'s walls than in the domains (arXiv:2603.15041), and our mark, set beforehand, was that La paired with a vacancy binds by over 0.05 eV at more than half of the walls. It does so at four of the six that were calculated, one of them by only 0.07 eV, and the other two give no binding, since the vacancy hops. That too is weak, as it tests only a sign, and our rule for telling a hop was settled after those runs.", "doubts": ["Some of these results are doubtful; see the notes after them."], "frame": "The wall lies in the xy plane, with the domain A above it and B below, and a step moves it upwards, so that B grows. From the non-polar parent, A's cations are shifted against its anions towards +x, and B's towards −x, and at a 90° wall both towards +z as well. A row is a line of atoms along x.", "energy_deep_in_B_less_that_deep_in_A_eV": {"r²SCAN+rVV10": 0.0, "r²SCAN": 0.0, "PBEsol": 0.0, "LDA": 0.001, "HSE06": -0.001}, "clean_wall's_barrier_eV": {"r²SCAN+rVV10": 0.743, "r²SCAN": 0.774, "PBEsol": 0.729, "LDA": 0.766, "HSE06": 0.849}, "as_the_wall_passes": {"states": ["defect deep in A", "wall 8.2 Å below the pair's middle", "top of band 1", "wall 3.2 Å below the pair's middle", "top of band 2", "wall 1.9 Å above the pair's middle, after a hop", "top of band 3", "wall 1.9 Å above the pair's middle", "top of band 4", "wall 6.9 Å above the pair's middle", "defect deep in B"], "energies_eV": {"r²SCAN+rVV10": [0.0, 0.031, 0.994, 0.14, 0.774, -0.193, 0.452, 0.018, 0.803, 0.004, 0.0], "r²SCAN": [0.0, 0.032, 1.036, 0.131, 0.808, -0.183, 0.444, 0.008, 0.828, 0.002, 0.0], "PBEsol": [0.0, 0.028, 0.957, 0.129, 0.769, -0.166, 0.424, 0.012, 0.779, 0.003, 0.0], "LDA": [0.0, 0.028, 0.989, 0.154, 0.811, -0.21, 0.45, 0.019, 0.819, 0.005, 0.001], "HSE06": [0.0, 0.034, 1.119, 0.123, 0.892, -0.221, 0.44, 0.003, 0.899, 0.002, -0.001]}}, "in_r²SCAN+rVV10": {"clean_wall_energy_mJ_per_m2": -31, "single_domain": {"lattice_Å": {"a": 5.251, "b": 5.039, "c": 5.063}, "change_of_polarisation_as_the_wall_passes_by_Berry_phases_µC_per_cm2": 134.4}, "deep_in_A": {"Y in place of Hf": {"distances_to_the_nearest_counter_ions_Å": [2.17, 2.21, 2.24, 2.27, 2.27, 2.28, 2.89, 3.48], "Bader_charge": 2.22}, "a vacancy of O": {"distances_of_the_nearest_counter_ions_from_the_empty_site_Å": [2.1, 2.32, 2.33, 3.26]}, "from_the_first_part_to_the_second_Å": [0.78, -0.87, -1.74], "furthest_move_of_a_host_atom": "O, by 0.39 Å"}, "deep_in_B": {"Y in place of Hf": {"distances_to_the_nearest_counter_ions_Å": [2.17, 2.21, 2.24, 2.27, 2.27, 2.28, 2.89, 3.48], "Bader_charge": 2.22}, "a vacancy of O": {"distances_of_the_nearest_counter_ions_from_the_empty_site_Å": [2.1, 2.32, 2.34, 3.26]}, "from_the_first_part_to_the_second_Å": [-0.78, -0.87, -1.74], "furthest_move_of_a_host_atom": "O, by 0.39 Å"}, "at_the_lowest_of_the_wall's_places": {"note": "The defect has left its named site here."}}, "from_the_last_filled_level_to_the_first_empty_one_on_the_k-mesh_deep_in_A_deep_in_B_and_at_the_lowest_place_eV": {"about": "The charged sheet bends the bands across this cell, which can narrow these by 1 eV or more, and in a squat cell its images can widen them. So they're neither the crystal's gap nor a lone defect's level.", "r²SCAN+rVV10": [3.54, 3.55, 4.13], "HSE06": [4.59, 4.6, 5.21], "with_the_walls_and_no_defect": {"r²SCAN+rVV10": 4.6, "HSE06": 5.72}}, "structure_in_r²SCAN+rVV10": {"about": "The atoms within 3.9 Å of the first-named part of the defect at the lowest of the wall's places, in Å from it. It has hopped there, and a vacancy's centre is still its old site.", "atoms": ["Y 0.000 0.000 0.000", "O -1.312 -1.373 1.203", "O 1.283 1.241 1.443", "O 1.223 -1.559 1.199", "O -1.339 1.239 1.436", "O -1.158 1.626 -1.244", "O -1.453 -1.251 -1.412", "O 1.557 1.316 -1.278", "O 1.426 -1.595 -1.383", "Zr 2.453 -0.301 2.498", "Zr -2.645 2.326 0.162", "Zr 2.642 2.393 0.191", "Hf -0.081 -2.471 -2.580", "Zr -2.463 0.056 -2.589", "Hf -0.052 2.659 2.415", "Zr -2.586 -0.264 2.484", "Hf -0.060 -2.560 2.524", "Zr 2.548 -0.122 -2.572", "O 0.618 -0.821 3.483", "O -3.476 0.650 -0.950", "Hf -0.089 2.637 -2.664", "Zr -2.421 -2.858 0.191", "Zr 2.418 -2.925 0.162", "O -0.806 -3.599 -0.965"]}, "notes_on_the_results": {"doubts": ["In 1 of the 11 states, which are marked below, an atom has entered the vacancy's cage of counter-ions or gone over halfway to its site, or lies over 1.8 Å off the clean wall's path. Their energies include that hop, so no binding, barrier or difference between the domains is given that would rest on them."]}, "run_times": ["r²SCAN+rVV10 relaxation of the unit cell in our DFT code, with starts or steps proposed by the learned potential PET-MAD, and its Berry phases (12 atoms): 55 s on 8 vCPUs (AMD EPYC).", "r²SCAN+rVV10 relaxations and elastic bands of a clean wall in our DFT code, with starts or steps proposed by the learned potential PET-MAD (84 atoms): 2,424 s on 8 vCPUs (AMD EPYC).", "r²SCAN+rVV10 single points in our DFT code, with a search for lower electronic states (84 atoms): 437 s on 8 vCPUs (AMD EPYC).", "r²SCAN+rVV10 relaxations and elastic bands of the clean wall in the defect's cell, in our DFT code, with starts or steps proposed by the learned potential PET-MAD (168 atoms): 2,375 s on 16 vCPUs (AMD EPYC).", "r²SCAN+rVV10 relaxations of the defect with the wall at one place, in our DFT code, with starts or steps proposed by the learned potential PET-MAD, 7 runs (167 atoms): 110 to 490 s each on 16 vCPUs (AMD EPYC).", "r²SCAN+rVV10 relaxations in our DFT code, where the defect's forms at the wall's places differed, from each other's, 2 runs (167 atoms): 14 to 458 s each on 16 vCPUs (AMD EPYC, Intel Xeon).", "a search by the learned potential PET-MAD for forms of the defect with one anion moved far, and r²SCAN+rVV10 relaxations in our DFT code of any low ones, 6 runs: 233 to 948 s each on 16 vCPUs (AMD EPYC, Intel Xeon).", "r²SCAN+rVV10 elastic bands of one step of the wall, in our DFT code, with starts or steps proposed by the learned potential PET-MAD, 3 runs (167 atoms): 1,253 to 1,562 s each on 16 vCPUs (AMD EPYC).", "r²SCAN+rVV10 elastic band in our DFT code, repeated with more images, with starts or steps proposed by the learned potential PET-MAD, 2 runs (167 atoms): 499 to 670 s each on 16 vCPUs (AMD EPYC).", "r²SCAN+rVV10 single points in our DFT code, with a search for lower electronic states, 2 runs (167 to 168 atoms): 890 to 1,929 s each on 16 vCPUs (AMD EPYC, Intel Xeon 6975P-C).", "r²SCAN relaxation of the unit cell in our DFT code, with starts or steps proposed by the learned potential PET-MAD, and its Berry phases (12 atoms): 61 s on 8 vCPUs (AMD EPYC).", "r²SCAN single points in our DFT code, with a search for lower electronic states, 2 runs (167 to 168 atoms): 510 to 2,617 s each on 16 vCPUs (AMD EPYC, Intel Xeon).", "PBEsol relaxation of the unit cell in our DFT code, with starts or steps proposed by the learned potential PET-MAD, and its Berry phases (12 atoms): 62 s on 8 vCPUs (AMD EPYC).", "PBEsol single points in our DFT code, with a search for lower electronic states, 2 runs (167 to 168 atoms): 117 to 424 s each on 16 vCPUs (AMD EPYC, Intel Xeon 6975P-C).", "LDA relaxation of the unit cell in our DFT code, with starts or steps proposed by the learned potential PET-MAD, and its Berry phases (12 atoms): 55 s on 8 vCPUs (AMD EPYC).", "LDA single points in our DFT code, with a search for lower electronic states, 2 runs (167 to 168 atoms): 130 to 872 s each on 16 vCPUs (AMD EPYC, Intel Xeon).", "HSE06 relaxation of the unit cell in our DFT code, with starts or steps proposed by the learned potential PET-MAD (12 atoms): 60 s on 8 vCPUs (AMD EPYC).", "HSE06 single points in our DFT code, with a search for lower electronic states (168 atoms): 93 s on one H200.", "HSE06 single points in our DFT code, with a search for lower electronic states (167 atoms): 24,877 s on 16 vCPUs (Intel Xeon)."]}